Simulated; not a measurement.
{"formula": "Y3Co2Ga", "space_group": "P4/mmm", "property": "altermagnetism and spin splitting", "method": {"name": "r²SCAN", "program": "dft", "known_error": "Its classing of a given order agreed with a second analysis for all 137 antiferromagnets in our tests, so it is as sure as the calculated order and structure."}, "notes": ["The remaining notes are on the crystal's structure and ground state.", "r²SCAN puts the magnetic metals Cr, Fe and Co too low in energy beside many of their compounds, so one that has been made can seem unstable, most of all where that element is among its competing phases.", "r²SCAN can give a metal moments that are too large, or that the real one lacks, and can choose the wrong order."], "caution": "The crystal's structure or ground state is in some doubt; see the notes after the results.", "structure": {"cell": {"a": 3.457, "c": 10.428}, "sites": [["Y", "1a", 0, 0, 0], ["Y", "2g", 0, 0, 0.3196], ["Co", "2h", 0.5, 0.5, 0.1662], ["Ga", "1d", 0.5, 0.5, 0.5]], "relaxed_in": "r²SCAN", "starting_structure": "a guess, made by putting other elements into a known structure and scaling its cell"}, "values": {"is_altermagnet": false, "largest_spin_moment_within_a_sphere_μB": 1.48}, "ground_state": {"method": "r²SCAN", "program": "dft", "energy_above_hull_meV_per_atom": 37, "magnetic_order": "antiferromagnetic"}, "notes_on_the_results": {"notes": ["In the calculated order, spins are parallel out to 6.91 Å, and opposed in all of the Co–Co pairs at 6.96 Å and in none at 7.73 Å. The real crystal's pattern can be another.", "It isn't an altermagnet, since a translation takes one spin's atoms to the other's, which makes the two spins' bands the same at every k-point. None of the orders that were searched is one.", "The remaining notes are on the crystal's structure and ground state.", "The crystal's relaxation moved far from the starting structure."]}}